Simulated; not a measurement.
{"series": "A free film of a compound in the phase monoclinic (P2₁/c) with (001) faces, 6 layers of cations thick, at its crystal's own lattice, with 1 × (O added as a peroxide) on each face of the cell", "what_changes": "the compound", "about": "These values are gathered from the members' own records, and the series may have further members that aren't given here. A pair of members is compared in the methods that have both. The methods disagree on it if two put it in opposite orders, each by more than any stated margin, and it's otherwise too close to tell if one is within that margin. Signs are counted likewise. A percentage is null where the mean size is within the margin. Agreement between methods doesn't show that they're right.", "quantities": [{"quantity": "the mean surface energy of its two faces, against free O2 at 0 K, in J/m²", "methods_and_checks": ["Single points, in VASP unless another code is named, on r²SCAN+rVV10 structures that the learned potential PET-MAD searched, at 0 K with static nuclei. One-shot HSE06 is HSE06's energy and levels on r²SCAN+rVV10's orbitals, without self-consistency. It hasn't been checked against measurements. A search with twice the effort, from another seed, found a lower form, by over 0.02 J/m², in 3 of 34 films with an ending or moved ions that keep their phase. The largest gain was 0.09 J/m², or 8% of their mean surface energy. The records give the forms so found, but a film with no such start may have missed as much."], "members": [{"member": "HfO2", "r²SCAN+rVV10": 2.034, "r²SCAN": 1.844, "PBEsol": 1.679, "LDA": 1.743, "one-shot HSE06": 1.781, "HSE06": 1.774}, {"member": "ZrO2", "r²SCAN+rVV10": 1.813, "r²SCAN": 1.637, "PBEsol": 1.512, "LDA": 1.624, "one-shot HSE06": 1.632, "HSE06": 1.624}, {"member": "Hf0.5Zr0.5O2", "r²SCAN+rVV10": 1.912, "r²SCAN": 1.728, "PBEsol": 1.586, "LDA": 1.674, "one-shot HSE06": 1.696, "HSE06": 1.688}], "agreement": {"margin": 0.02, "all methods": {"on_each_member's_sign": {"agree": 3, "disagree": 0}, "on_each_pair's_order": {"agree": 3, "disagree": 0}}, "r²SCAN against r²SCAN+rVV10": {"on_each_member's_sign": {"agree": 3, "disagree": 0}, "on_each_pair's_order": {"agree": 3, "disagree": 0}, "mean_difference": -0.183, "mean_absolute_difference_as_percent_of_the_mean_size": 9.6, "mean_absolute_difference_in_changes_between_members_as_percent_of_their_mean_size": 6.3}, "PBEsol against r²SCAN+rVV10": {"on_each_member's_sign": {"agree": 3, "disagree": 0}, "on_each_pair's_order": {"agree": 3, "disagree": 0}, "mean_difference": -0.327, "mean_absolute_difference_as_percent_of_the_mean_size": 17.1, "mean_absolute_difference_in_changes_between_members_as_percent_of_their_mean_size": 24.4}, "LDA against r²SCAN+rVV10": {"on_each_member's_sign": {"agree": 3, "disagree": 0}, "on_each_pair's_order": {"agree": 3, "disagree": 0}, "mean_difference": -0.239, "mean_absolute_difference_as_percent_of_the_mean_size": 12.5, "mean_absolute_difference_in_changes_between_members_as_percent_of_their_mean_size": 46.2}, "one-shot HSE06 against r²SCAN+rVV10": {"on_each_member's_sign": {"agree": 3, "disagree": 0}, "on_each_pair's_order": {"agree": 3, "disagree": 0}, "mean_difference": -0.217, "mean_absolute_difference_as_percent_of_the_mean_size": 11.3, "mean_absolute_difference_in_changes_between_members_as_percent_of_their_mean_size": 32.6}, "HSE06 against r²SCAN+rVV10": {"on_each_member's_sign": {"agree": 3, "disagree": 0}, "on_each_pair's_order": {"agree": 3, "disagree": 0}, "mean_difference": -0.224, "mean_absolute_difference_as_percent_of_the_mean_size": 11.7, "mean_absolute_difference_in_changes_between_members_as_percent_of_their_mean_size": 32.1}}}, {"quantity": "the film's energy over the compound's usual crystal, against free O2 at 0 K, in meV per cation", "methods_and_checks": ["Single points, in VASP unless another code is named, on r²SCAN+rVV10 structures that the learned potential PET-MAD searched, at 0 K with static nuclei. One-shot HSE06 is HSE06's energy and levels on r²SCAN+rVV10's orbitals, without self-consistency. It hasn't been checked against measurements. A search with twice the effort, from another seed, found a lower form, by over 0.02 J/m², in 3 of 34 films with an ending or moved ions that keep their phase. The largest gain was 0.09 J/m², or 8% of their mean surface energy. The records give the forms so found, but a film with no such start may have missed as much."], "members": [{"member": "HfO2", "r²SCAN+rVV10": 557.9, "r²SCAN": 505.8, "PBEsol": 460.4, "LDA": 478.0, "one-shot HSE06": 488.5, "HSE06": 486.5}, {"member": "ZrO2", "r²SCAN+rVV10": 506.5, "r²SCAN": 457.3, "PBEsol": 422.3, "LDA": 453.6, "one-shot HSE06": 455.7, "HSE06": 453.6}, {"member": "Hf0.5Zr0.5O2", "r²SCAN+rVV10": 529.5, "r²SCAN": 478.7, "PBEsol": 438.9, "LDA": 463.6, "one-shot HSE06": 469.4, "HSE06": 467.3}], "agreement": {"margin": 3.0, "all methods": {"on_each_member's_sign": {"agree": 3, "disagree": 0}, "on_each_pair's_order": {"agree": 3, "disagree": 0}}, "r²SCAN against r²SCAN+rVV10": {"on_each_member's_sign": {"agree": 3, "disagree": 0}, "on_each_pair's_order": {"agree": 3, "disagree": 0}, "mean_difference": -50.7, "mean_absolute_difference_as_percent_of_the_mean_size": 9.5, "mean_absolute_difference_in_changes_between_members_as_percent_of_their_mean_size": 5.6}, "PBEsol against r²SCAN+rVV10": {"on_each_member's_sign": {"agree": 3, "disagree": 0}, "on_each_pair's_order": {"agree": 3, "disagree": 0}, "mean_difference": -90.8, "mean_absolute_difference_as_percent_of_the_mean_size": 17.1, "mean_absolute_difference_in_changes_between_members_as_percent_of_their_mean_size": 25.9}, "LDA against r²SCAN+rVV10": {"on_each_member's_sign": {"agree": 3, "disagree": 0}, "on_each_pair's_order": {"agree": 3, "disagree": 0}, "mean_difference": -66.2, "mean_absolute_difference_as_percent_of_the_mean_size": 12.5, "mean_absolute_difference_in_changes_between_members_as_percent_of_their_mean_size": 52.5}, "one-shot HSE06 against r²SCAN+rVV10": {"on_each_member's_sign": {"agree": 3, "disagree": 0}, "on_each_pair's_order": {"agree": 3, "disagree": 0}, "mean_difference": -60.1, "mean_absolute_difference_as_percent_of_the_mean_size": 11.3, "mean_absolute_difference_in_changes_between_members_as_percent_of_their_mean_size": 36.2}, "HSE06 against r²SCAN+rVV10": {"on_each_member's_sign": {"agree": 3, "disagree": 0}, "on_each_pair's_order": {"agree": 3, "disagree": 0}, "mean_difference": -62.2, "mean_absolute_difference_as_percent_of_the_mean_size": 11.7, "mean_absolute_difference_in_changes_between_members_as_percent_of_their_mean_size": 36.0}}}, {"quantity": "the film's gap, in eV", "methods_and_checks": ["Single points, in VASP unless another code is named, on r²SCAN+rVV10 structures that the learned potential PET-MAD searched, at 0 K with static nuclei. One-shot HSE06 is HSE06's energy and levels on r²SCAN+rVV10's orbitals, without self-consistency. The crystals' ionisation energies in HSE06, one-shot or self-consistent, against 9 from photoemission on oxides and GaN: 7% off on average (our mark is 10%), and 3 are too large in size; the changes between them are 71% off (mark 50%), and 24 of 27 go the right way. This missed our marks. A search with twice the effort, from another seed, found a lower form, by over 0.02 J/m², in 3 of 34 films with an ending or moved ions that keep their phase. The largest gain was 0.09 J/m², or 8% of their mean surface energy. The records give the forms so found, but a film with no such start may have missed as much. One-shot gaps are wider than self-consistent ones by 10% in TiO2, 32% in CeO2, and within 5% of them in our other compounds that had both."], "members": [{"member": "HfO2", "r²SCAN+rVV10": 3.64, "one-shot HSE06": 5.18, "HSE06": 5.11}, {"member": "ZrO2", "r²SCAN+rVV10": 3.8, "one-shot HSE06": 5.16, "HSE06": 5.06}, {"member": "Hf0.5Zr0.5O2", "r²SCAN+rVV10": 3.61, "one-shot HSE06": 5.07, "HSE06": 4.96}], "agreement": {"margin": 0.05, "all methods": {"on_each_member's_sign": {"agree": 3, "disagree": 0}, "on_each_pair's_order": {"agree": 1, "disagree": 0, "too_close_to_tell": 2}}, "one-shot HSE06 against r²SCAN+rVV10": {"on_each_member's_sign": {"agree": 3, "disagree": 0}, "on_each_pair's_order": {"agree": 1, "disagree": 0, "too_close_to_tell": 2}, "mean_difference": 1.45, "mean_absolute_difference_as_percent_of_the_mean_size": 39.5, "mean_absolute_difference_in_changes_between_members_as_percent_of_their_mean_size": 94.7}, "HSE06 against r²SCAN+rVV10": {"on_each_member's_sign": {"agree": 3, "disagree": 0}, "on_each_pair's_order": {"agree": 1, "disagree": 0, "too_close_to_tell": 2}, "mean_difference": 1.36, "mean_absolute_difference_as_percent_of_the_mean_size": 36.9, "mean_absolute_difference_in_changes_between_members_as_percent_of_their_mean_size": 110.5}}}, {"quantity": "the crystal's ionisation energy through the film's faces, as their mean, in eV", "methods_and_checks": ["Single points, in VASP unless another code is named, on r²SCAN+rVV10 structures that the learned potential PET-MAD searched, at 0 K with static nuclei. One-shot HSE06 is HSE06's energy and levels on r²SCAN+rVV10's orbitals, without self-consistency. The crystals' ionisation energies in HSE06, one-shot or self-consistent, against 9 from photoemission on oxides and GaN: 7% off on average (our mark is 10%), and 3 are too large in size; the changes between them are 71% off (mark 50%), and 24 of 27 go the right way. This missed our marks. A search with twice the effort, from another seed, found a lower form, by over 0.02 J/m², in 3 of 34 films with an ending or moved ions that keep their phase. The largest gain was 0.09 J/m², or 8% of their mean surface energy. The records give the forms so found, but a film with no such start may have missed as much. One-shot gaps are wider than self-consistent ones by 10% in TiO2, 32% in CeO2, and within 5% of them in our other compounds that had both."], "members": [{"member": "HfO2", "r²SCAN+rVV10": 7.91, "one-shot HSE06": 8.65, "HSE06": 8.65}, {"member": "ZrO2", "r²SCAN+rVV10": 7.56, "one-shot HSE06": 8.29, "HSE06": 8.29}, {"member": "Hf0.5Zr0.5O2", "r²SCAN+rVV10": 7.71, "one-shot HSE06": 8.44, "HSE06": 8.44}], "agreement": {"margin": 0.05, "all methods": {"on_each_member's_sign": {"agree": 3, "disagree": 0}, "on_each_pair's_order": {"agree": 3, "disagree": 0}}, "one-shot HSE06 against r²SCAN+rVV10": {"on_each_member's_sign": {"agree": 3, "disagree": 0}, "on_each_pair's_order": {"agree": 3, "disagree": 0}, "mean_difference": 0.733, "mean_absolute_difference_as_percent_of_the_mean_size": 9.5, "mean_absolute_difference_in_changes_between_members_as_percent_of_their_mean_size": 2.9}, "HSE06 against r²SCAN+rVV10": {"on_each_member's_sign": {"agree": 3, "disagree": 0}, "on_each_pair's_order": {"agree": 3, "disagree": 0}, "mean_difference": 0.733, "mean_absolute_difference_as_percent_of_the_mean_size": 9.5, "mean_absolute_difference_in_changes_between_members_as_percent_of_their_mean_size": 2.9}}}, {"quantity": "the energy of the change from the bare film, against free O2 at 0 K, in eV for each (O added as a peroxide)", "methods_and_checks": ["Single points, in VASP unless another code is named, on r²SCAN+rVV10 structures that the learned potential PET-MAD searched, at 0 K with static nuclei. One-shot HSE06 is HSE06's energy and levels on r²SCAN+rVV10's orbitals, without self-consistency. It hasn't been checked against measurements. A search with twice the effort, from another seed, found a lower form, by over 0.02 J/m², in 3 of 34 films with an ending or moved ions that keep their phase. The largest gain was 0.09 J/m², or 8% of their mean surface energy. The records give the forms so found, but a film with no such start may have missed as much."], "members": [{"member": "HfO2", "r²SCAN+rVV10": 0.001, "r²SCAN": 0.127, "PBEsol": -0.034, "LDA": -0.403, "one-shot HSE06": 0.271, "HSE06": 0.266}, {"member": "ZrO2", "r²SCAN+rVV10": -0.02, "r²SCAN": 0.097, "PBEsol": -0.058, "LDA": -0.361, "one-shot HSE06": 0.261, "HSE06": 0.248}, {"member": "Hf0.5Zr0.5O2", "r²SCAN+rVV10": -0.021, "r²SCAN": 0.098, "PBEsol": -0.056, "LDA": -0.385, "one-shot HSE06": 0.253, "HSE06": 0.245}], "agreement": {"margin": 0.03, "all methods": {"on_each_member's_sign": {"agree": 0, "disagree": 3}, "on_each_pair's_order": {"agree": 0, "disagree": 0, "too_close_to_tell": 3}}, "r²SCAN against r²SCAN+rVV10": {"on_each_member's_sign": {"agree": 0, "disagree": 0, "too_close_to_tell": 3}, "on_each_pair's_order": {"agree": 0, "disagree": 0, "too_close_to_tell": 3}, "mean_difference": 0.121, "mean_absolute_difference_as_percent_of_the_mean_size": null, "mean_absolute_difference_in_changes_between_members_as_percent_of_their_mean_size": null}, "PBEsol against r²SCAN+rVV10": {"on_each_member's_sign": {"agree": 0, "disagree": 0, "too_close_to_tell": 3}, "on_each_pair's_order": {"agree": 0, "disagree": 0, "too_close_to_tell": 3}, "mean_difference": -0.036, "mean_absolute_difference_as_percent_of_the_mean_size": null, "mean_absolute_difference_in_changes_between_members_as_percent_of_their_mean_size": null}, "LDA against r²SCAN+rVV10": {"on_each_member's_sign": {"agree": 0, "disagree": 0, "too_close_to_tell": 3}, "on_each_pair's_order": {"agree": 0, "disagree": 0, "too_close_to_tell": 3}, "mean_difference": -0.37, "mean_absolute_difference_as_percent_of_the_mean_size": null, "mean_absolute_difference_in_changes_between_members_as_percent_of_their_mean_size": null}, "one-shot HSE06 against r²SCAN+rVV10": {"on_each_member's_sign": {"agree": 0, "disagree": 0, "too_close_to_tell": 3}, "on_each_pair's_order": {"agree": 0, "disagree": 0, "too_close_to_tell": 3}, "mean_difference": 0.275, "mean_absolute_difference_as_percent_of_the_mean_size": null, "mean_absolute_difference_in_changes_between_members_as_percent_of_their_mean_size": null}, "HSE06 against r²SCAN+rVV10": {"on_each_member's_sign": {"agree": 0, "disagree": 0, "too_close_to_tell": 3}, "on_each_pair's_order": {"agree": 0, "disagree": 0, "too_close_to_tell": 3}, "mean_difference": 0.266, "mean_absolute_difference_as_percent_of_the_mean_size": null, "mean_absolute_difference_in_changes_between_members_as_percent_of_their_mean_size": null}}}, {"quantity": "the mean surface stress, in N/m", "methods_and_checks": ["Single points, in VASP unless another code is named, on r²SCAN+rVV10 structures that the learned potential PET-MAD searched, at 0 K with static nuclei. One-shot HSE06 is HSE06's energy and levels on r²SCAN+rVV10's orbitals, without self-consistency. It hasn't been checked against measurements. A search with twice the effort, from another seed, found a lower form, by over 0.02 J/m², in 3 of 34 films with an ending or moved ions that keep their phase. The largest gain was 0.09 J/m², or 8% of their mean surface energy. The records give the forms so found, but a film with no such start may have missed as much."], "members": [{"member": "HfO2", "r²SCAN+rVV10": 2.22}, {"member": "ZrO2", "r²SCAN+rVV10": 3.79}, {"member": "Hf0.5Zr0.5O2", "r²SCAN+rVV10": 3.03}]}]}